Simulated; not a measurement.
{"formula": "MgNi2AsO6", "space_group": "P1", "property": "relaxed structure and formation energy", "method": {"name": "r²SCAN+U (U = 2.4 eV on Ni)", "program": "dft", "known_error": "On oxides and halides with a U in our tests, it missed measured formation enthalpies by 0.03 eV per atom and volumes by 1% on average. Its competing phases and elements may have used any of our builds. Put on one zero, their energies agreed within 0.13 meV per atom in nine of ten, but about one magnetic run in fifty ended in another state."}, "notes": ["A learned potential took the relaxation's first steps, and DFT finished it. No distortion of lower symmetry was looked for, except any that an order of spins or orbitals brings, so the crystal may be unstable against one.", "The hull is built from a list of measured and predicted phases of these elements, in the same method. Most of those were relaxed by a learned potential and then loosely by DFT, which in a few left the potential's cell as it was.", "The energies of the metals with a U, and of O₂, F₂ and Cl₂, each have a shift that is fitted to measured formation enthalpies.", "A label such as Ni1 counts that element's sites, in the structure's order.", "The formation energy is relative to hcp Mg, Ni's fitted energy, black As (not its usual form) and O₂'s fitted energy.", "Our list of phases has no other structure of this formula, so none was compared.", "Its gap is called direct or indirect in the zone of the magnetic cell, which is twice as large as the crystal's primitive cell and folds its bands.", "In our tests on oxides of divalent Mn or Ni, the gap in r²SCAN with a U was mostly too narrow, by up to 1.8 eV.", "r²SCAN+U can choose the wrong magnetic order, or give one to a crystal that really has none."], "caution": "Some of these results are doubtful; see the notes after them.", "values": {"formation_energy_eV_per_atom": -1.643, "energy_above_hull_meV_per_atom": 47, "band_gap_eV": 0.8, "gap_is_direct": false, "least_direct_gap_eV": 0.84, "density_g_per_cm3": 5.42, "volume_Å3_per_atom": 9.57, "magnetic_order": "antiferromagnetic", "kind_of_order_is_decided_in_this_method": true, "net_moment_μB_per_formula_unit": 0.0, "dimensions_of_bonding": 3, "is_polar": true, "nearest_neighbours_Å": {"As–O": 1.78, "Ni–O": 1.89, "Mg–O": 1.98}, "neighbours": {"Mg": "6 O at 1.98 to 2.25 Å [MgO₆ octahedron, uneven bonds, angles 74 to 103°]", "Ni1": "6 O at 2.00 to 2.12 Å [NiO₆ octahedron, angles 72 to 102°]", "Ni2": "6 O at 1.89 to 2.08 Å [NiO₆ octahedron, uneven bonds, angles 79 to 101°]", "As": "6 O at 1.78 to 1.90 Å [AsO₆ octahedron, angles 83 to 97°]", "O1, O2, O3 and O4": "1 As at 1.78 to 1.90 Å, 2 Ni at 1.91 to 2.10 Å and 1 Mg at 1.98 to 2.18 Å", "O5": "1 As at 1.88 Å, 2 Ni at 1.89 and 2.12 Å and 1 Mg at 2.01 Å", "O6": "1 As at 1.85 Å, 2 Ni at 1.93 and 2.04 Å and 1 Mg at 2.25 Å"}, "shortest_distances_of_other_pairs_Å": {"Mg–Ni": 2.74, "Ni–Ni": 3.5}, "lowest_mixture_of_other_formulas": [{"formula": "Mg3(AsO4)2", "space_group": "I-4", "share_of_atoms": 0.433, "formation_energy_eV_per_atom": -2.324, "structure_is_from": "the Materials Project"}, {"formula": "Ni17O4(AsO6)2(AsO4)4", "space_group": "P2_1/c", "share_of_atoms": 0.306, "formation_energy_eV_per_atom": -1.373, "structure_is_from": "the Materials Project"}, {"formula": "Ni7O8", "space_group": "Fm-3m", "share_of_atoms": 0.226, "formation_energy_eV_per_atom": -1.166, "structure_is_from": "our own calculations"}, {"formula": "O2", "share_of_atoms": 0.035}], "energy_above_that_mixture_meV_per_atom": 47}, "structure": {"cell": {"a": 4.877, "b": 4.923, "c": 5.313, "alpha": 62.86, "beta": 89.86, "gamma": 61.36}, "sites": [["Mg", "1a", 0, 0, 0], ["Ni", "1a", 0.2855, 0.4315, 0.8617], ["Ni", "1a", 0.7953, 0.4058, 0.3982], ["As", "1a", 0.4813, 0.0283, 0.4575], ["O", "1a", 0.0995, 0.4917, 0.203], ["O", "1a", 0.2298, 0.9185, 0.6738], ["O", "1a", 0.4013, 0.9211, 0.191], ["O", "1a", 0.5911, 0.1984, 0.6601], ["O", "1a", 0.6886, 0.2201, 0.1991], ["O", "1a", 0.8517, 0.5664, 0.6527]], "relaxed_in": "r²SCAN+U (U = 2.4 eV on Ni)", "before_relaxation": {"source": "a calculated one from the Alexandria database", "space_group": "P1", "cell": {"a": 4.95, "b": 4.985, "c": 5.378, "alpha": 62.72, "beta": 89.9, "gamma": 61.3}, "sites": [["Mg", "1a", 0, 0, 0], ["Ni", "1a", 0.2852, 0.4321, 0.8588], ["Ni", "1a", 0.795, 0.407, 0.3947], ["As", "1a", 0.4805, 0.0285, 0.4565], ["O", "1a", 0.0993, 0.4926, 0.1995], ["O", "1a", 0.2274, 0.919, 0.6732], ["O", "1a", 0.4009, 0.9206, 0.1895], ["O", "1a", 0.5916, 0.1971, 0.6604], ["O", "1a", 0.6864, 0.2208, 0.196], ["O", "1a", 0.8527, 0.5634, 0.6532]]}}, "notes_on_the_results": {"notes": ["Through its 6 O, Mg shares a face with 1 Ni, edges with 3 Ni, and corners with 3 Ni and 6 As. Through its 6 O, Ni1 shares a face with 1 As, edges with 3 Mg, and corners with 6 Ni (Ni–O–Ni 124 to 137°) and 3 As. Through its 6 O, Ni2 shares a face with 1 Mg, edges with 3 As, and corners with 3 Mg and 6 Ni (Ni–O–Ni 124 to 137°). Through its 6 O, As shares a face with 1 Ni, edges with 3 Ni, and corners with 6 Mg and 3 Ni.", "Occupations of the d shells' natural orbitals, out of 1 for each spin, with U = 2.4 eV on Ni: Ni1, majority 1.00 × 2, 0.99 × 2, 0.98 and minority 1.00, 0.99 × 2, 0.16, 0.15; Ni2, majority 1.00 × 3, 0.99, 0.64 and minority 1.00 × 2, 0.99, 0.32, 0.24.", "The electrons with a U may settle in several states, and this is the lowest that a search found in this cell."]}, "run_times": {"relaxation_and_ground_state": ["The learned potential PET-OMat, first guess at the structure, which DFT may not use (10 atoms): 8 s on 4 vCPUs (AMD EPYC).", "r²SCAN+U single point, 7 runs: from 14 s (10 atoms, 210 k-points, light settings) to 31 s (10 atoms, 100 k-points, spin-polarised) on 4 vCPUs (AMD EPYC), summing to 2.7 min.", "r²SCAN+U single point, 23 runs (spin-polarised): from 10 s (10 atoms, 210 k-points, light settings) to 45 s (20 atoms, 224 k-points) on 16 vCPUs (AMD EPYC), summing to 7.0 min.", "r²SCAN+U search for the lowest filling of the orbitals, 3 runs (spin-polarised, light settings): from 20 s (20 atoms, 18 k-points) to 27 s (10 atoms, 3×3×3 k-mesh) on 4 vCPUs (AMD EPYC), summing to 73 s.", "r²SCAN+U relaxation, 3 runs (spin-polarised): from 32 s (10 atoms, 448 k-points, 2 steps) to 56 s (10 atoms, 448 k-points, 8 steps) on 16 vCPUs (AMD EPYC), summing to 2.0 min.", "r²SCAN+U single point with band energies, 3 runs (20 atoms, 224 k-points, spin-polarised): from 31 s (bands at 15 k-points) to 1.8 min (bands at 336 k-points) on 16 vCPUs (AMD EPYC), summing to 3.2 min.", "Together these used 3.6 vCPU-hours."]}}